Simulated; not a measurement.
{"fragment": "Cl", "formula": "Cl", "covered_by": "Si*, 24 in the cell, or 17.6 a nm²", "face": "C54-TiSi₂(111)", "about": "Part of a network of reactions for the thermal atomic layer deposition of TiSi2 on itself. The slab was cut from the crystal at rev-vdW-DF2's lattice (a = 4.805, b = 8.267, c = 8.541 Å), and is 6.9 Å thick, with its lowest 42% of atoms held and Si outermost. In rev-vdW-DF2 it had the lowest surface energy of 26 endings of 9 low-index faces that aren't polar, each in its smallest cell, at chemical potentials midway between those of the film's equilibria with its two neighbouring solids. In rev-vdW-DF2's tests of this slab with Cl, CO and an adatom, a finer k-mesh than the energies' moved an energy of adsorption by up to 0.01 eV (1.1%), a wider cell (where the site was the same) by 0.006 eV (0.5%), and more held layers by 0.04 eV (3.5%), where the percentages are of those energies' mean size. The film is taken to be this form of the crystal, though it may grow in another, or be amorphous.", "method": "Plane-wave PAW DFT in our DFT code. rev-vdW-DF2 made the structures and vibrations, from starts that learned potentials proposed, and r²SCAN+rVV10, optB88-vdW and RPBE are single points on those structures. optB88-vdW is close kin to rev-vdW-DF2, so their agreement shows little. RPBE has no dispersion, so it binds large fragments too weakly, to the slab and to each other. A star marks what is adsorbed. Energies are electronic, with no zero-point energy unless they say so. PET-MAD ran with D3 dispersion. The slab is Ti24Si48, with its lowest 30 atoms held, in a cell of 1.36 nm² by 25 Å, with a dipole correction. Its k-mesh is 2×2 shifted for structures and 3×3 for energies, which are extrapolated from a Gaussian smearing of 0.2 eV. Each energy had a search for lower electronic states. rev-vdW-DF2's also tested for a magnet, and the other methods have spin only where it found one. In a bond or a structure the slab's atoms are marked (s) and the layer's (l), and z is from the slab's highest atom under the layer alone. Atoms count as bonded within 1.22 times the sum of their covalent radii plus 0.1 Å, and hollows of different stacking aren't told apart. Wavenumbers are with the slab held still, so by the reduced mass the stretch of a bond to one of its atoms is too low, by up to about half where that atom is much the lighter. The layer is held still too, so the stretch of a heavy atom's bond to one of its light atoms can be several times too low. The layer serves as the surface. Its atoms stay near their places in the lowest arrangement found in which all touch the slab, and none of the slab's moves by over about 1.8 Å. Each energy is taken against that layer alone. Whatever the equation names is added to the whole layer. Whether such a layer would form, or last at a process's temperature, isn't tested here.", "the_layer_alone_in_rev-vdW-DF2": {"copies_by_their_bonds": {"Si to 1 Si": 9, "Si to 2 Si and 1 Ti": 6, "Si to 4 Si and 2 Ti": 3, "Si to 3 Si and 2 Ti": 2, "Si to 2 Si": 1, "Si to 2 Si and 2 Ti": 1, "Si to 3 Si and 1 Ti": 1, "Si to 1 Si and 1 Ti": 1}, "contacts_of_bonding_length_between_copies": {"Si–Si": 41}, "it_rebuilds_the_face": "It moves atoms of the slab by up to about 1.1 Å."}, "known_errors": ["Against 9 binding energies of H, O and small molecules on Ru, Rh and Ir, derived from measurements, the mean absolute error was 0.33 eV (29% of the mean size) in rev-vdW-DF2, 0.49 (43%) in r²SCAN+rVV10, 0.33 (29%) in optB88-vdW and 0.29 (25%) in RPBE. In rev-vdW-DF2, all of them were too strong. RPBE's error is mostly that of NH₃ and two alkanes, which it binds too weakly or not at all. In rev-vdW-DF2, 7 differences between them of over 0.2 eV (0.61 on average) were 25% off, and 100% had the right sign. So rev-vdW-DF2 missed our pass mark (0.2 eV and 25%, with differences under 50% off and 85% right in sign). Trends between faces are barely tested. No measured case had a halogen, a precursor or a large ligand, or was on Mo or a compound.", "That check is of clean faces. Among spectators only two values were checked, water's binding among O on Ru and CO's barrier to burning among O on Rh (with 0.44 of a layer, against the measured 0.5), and the mean absolute error was 0.18 eV (20% of the mean size) in rev-vdW-DF2, 0.33 (37%) in r²SCAN+rVV10, 0.18 (21%) in optB88-vdW and 0.27 (30%) in RPBE. These are too few for a pass.", "A lower arrangement may exist. A fragment that is no step's reactant has seldom had such a start.", "Of 161 random states and tops on covered faces, a search twice as long from another seed found one lower by over 0.1 eV for 29 (18%), by 1.12 eV at most, and only a higher one for 25. It found one for 1 of the 2 that had none.", "In 14 random cases with no spin in the narrower cells, VASP's r²SCAN+rVV10 gave the saddles' heights over their two ends within 0.008 eV of this program's on average (1.0% of their mean size), and 0.04 eV at worst."], "search": "The learned potential PET-MAD relaxed 32 starts. Another learned potential relaxed the lowest again, with more starts. DFT relaxed 2 of the proposed structures.", "reaction": "Cl(g) → Cl*", "its_energy_eV": {"covered": {"rev-vdW-DF2": -3.91, "r²SCAN+rVV10": -3.95, "optB88-vdW": -4.04, "RPBE": -3.47, "range": "0.57 eV, 15% of their mean size (0.13 eV without RPBE)", "signs": "agree"}, "clean": {"rev-vdW-DF2": -3.3, "r²SCAN+rVV10": -3.32, "optB88-vdW": -3.25, "RPBE": -2.87}}, "rise_from_the_clean_face_eV": {"rev-vdW-DF2": -0.62, "r²SCAN+rVV10": -0.63, "optB88-vdW": -0.79, "RPBE": -0.6, "range": "0.19 eV, 29% of their mean size (0.17 eV without RPBE)", "signs": "agree"}, "in_rev-vdW-DF2": {"bonded": "Cl to 1 Si", "bonded_on_the_clean_face": "Cl to 1 Si and 1 Ti", "bonds_to_the_slab_Å": {"Cl1–Si(l)": [2.1]}, "bader_charge_e": -0.74, "work_function_eV": {"the_layer_alone": 4.53, "with_it": 4.75}, "structure_Å": "Cl1 0.00 0.00 4.02; Si(l) 0.87 0.38 2.14"}, "notes_on_the_results": {"doubts": ["Cl* moves an atom of the slab or the layer by 1.14 Å, so it doesn't simply lie on the face as that was cut."]}, "run_times": ["a search for a fragment's layers with the learned potential PET-MAD (102 atoms): 2,171 s on 16 vCPUs (AMD EPYC).", "anneals by molecular dynamics, and relaxations with a learned potential, and not DFT (96 atoms): 147 s on one shared H100.", "relaxations with a learned potential, and not DFT, 2 runs (96 to 97 atoms): 1 to 4 s each on one shared H100.", "rev-vdW-DF2 relaxation of a slab in our DFT code, 7 runs (96 to 97 atoms): 65 to 172 s each on 16 vCPUs (AMD EPYC, Intel Xeon).", "rev-vdW-DF2 single point on a slab in our DFT code, with a search for lower electronic states, 4 runs (96 to 97 atoms): 23 to 548 s each on 16 vCPUs (AMD EPYC, Intel Xeon).", "a search for a fragment's poses with the learned potential PET-MAD (97 atoms): 82 s on 16 vCPUs (AMD EPYC).", "r²SCAN+rVV10 single point on a slab in our DFT code, with a search for lower electronic states, 2 runs (96 to 97 atoms): 120 to 201 s each on 16 vCPUs (AMD EPYC, Intel Xeon).", "optB88-vdW single point on a slab in our DFT code, with a search for lower electronic states, 2 runs (96 to 97 atoms): 63 to 88 s each on 16 vCPUs (AMD EPYC).", "RPBE single point on a slab in our DFT code, with a search for lower electronic states, 2 runs (96 to 97 atoms): 29 to 35 s each on 16 vCPUs (AMD EPYC).", "rev-vdW-DF2 force constants of an adsorbate by finite differences in our DFT code (97 atoms): 189 s on 16 vCPUs (AMD EPYC)."]}